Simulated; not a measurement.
{"formula": "YCrTaO6", "space_group": "P-31c", "property": "orbital make-up of the electronic states", "method": {"name": "r²SCAN+U (U = 1 eV on Cr), with Löwdin's projections of the states", "program": "our DFT code", "known_error": "In our tests on eleven compounds of Cr to Ni, VASP's U, which acts on other orbitals than our DFT code's, gave the d states 1 to 9 points more of the valence edge, in one made the lowest empty state another band's, and moved the d states' centre up by up to 0.4 eV and the anion's p down by up to 0.6 in the five where those were compared, while another choice of orbitals often changes a share by 10 to 60% of itself."}, "notes": ["Our DFT code projects the states on free atoms' orbitals, made orthogonal by Löwdin's method, and our own script averages over energy, so counts and shares are approximate.", "A shell's centre is the mean energy of the middle 80% of its filled states, over all its element's atoms, and its marks are the means around their 10% and 90% points. Its count includes its share of the bonds, so a formally empty shell has one too.", "What a shell has below the lowest energy that is counted, as in the 2s bands of N, O and F, is left out, so its count can be short.", "Energies are from the valence-band top, and states are counted down to −12 eV. A shell may have gaps between its marks, so its centre is a mean and needn't be a level. Weight in a distant band can pull a mark far out, and the centre too.", "The U lowers the filled states of the shell that it acts on and raises the empty ones, so these figures depend on its size.", "The shares of the highest filled and the lowest empty state are means over any states that are degenerate with them. Those within 0.3 eV can differ, since a flatter band nearby can outweigh that state.", "The rest of the states lies in shells that aren't named, such as most elements' outer s, or in no orbital, as between the atoms. Most metals' empty p shells aren't projected on, so their neighbours' counts and shares take in part of that weight.", "The d shell of Y is wide enough to take in part of the neighbours' states, so its weight in the filled states can be too high.", "These states are calculated without spin–orbit coupling, which would split Ta 5d.", "The remaining notes are on the crystal's structure and ground state.", "r²SCAN+U can choose the wrong magnetic order, or give one to a crystal that really has none."], "caution": "The crystal's structure or ground state is in some doubt; see the notes after the results.", "structure": {"cell": {"a": 5.099, "c": 9.709}, "sites": [["Y", "2b", 0, 0, 0], ["Cr", "2c", "1/3", "2/3", 0.25], ["Ta", "2d", "2/3", "1/3", 0.25], ["O", "12i", 0.0097, 0.366, 0.1404]], "relaxed_in": "r²SCAN+U (U = 1 eV on Cr)", "starting_structure": "a calculated one from the Open Quantum Materials Database"}, "values": {"filled_shells": {"Y 4d": {"electrons_per_atom": 1.0, "centre_eV": -3.48, "lower_mark_eV": -5.1, "upper_mark_eV": -1.3}, "Cr 3d": {"electrons_per_atom": 3.9, "centre_eV": -3.13, "lower_mark_eV": -5.2, "upper_mark_eV": -0.2}, "Ta 5d": {"electrons_per_atom": 2.3, "centre_eV": -4.31, "lower_mark_eV": -5.3, "upper_mark_eV": -2.1}, "O 2p": {"electrons_per_atom": 4.9, "centre_eV": -2.88, "lower_mark_eV": -4.9, "upper_mark_eV": -1.1}}, "shares_within_0.3_eV_of_the_valence_band_top_percent": {"O 2p": 51, "Cr 3d": 43, "Y 4d": 1, "Ta 5d": 1, "the rest": 3}, "shares_within_0.3_eV_of_the_conduction_band_bottom_percent": {"Cr 3d": 71, "O 2p": 22, "Ta 5d": 2, "Y 4d": 2, "the rest": 4}, "shares_of_the_highest_filled_state_percent": {"O 2p": 57, "Cr 3d": 39, "Y 4d": 1, "the rest": 3}, "shares_of_the_lowest_empty_state_percent": {"Cr 3d": 79, "O 2p": 12, "Y 4d": 4, "Ta 5d": 2, "the rest": 3}, "other_spins_edge_below_the_valence_band_top_eV": 0.84, "other_spins_edge_above_the_conduction_band_bottom_eV": 1.77, "top_and_bottom_have_opposite_spins": false}, "ground_state": {"method": "r²SCAN+U", "program": "our DFT code", "energy_above_hull_meV_per_atom": 84, "magnetic_order": "ferromagnetic"}, "notes_on_the_results": {"notes": ["The remaining notes are on the crystal's structure and ground state.", "The electrons with a U may settle in several states, and this is the lowest that a search found in this cell.", "In our tests on oxides of tetravalent or pentavalent Cr, so narrow a gap in r²SCAN with a U was typically a quarter of HSE06's. So it may be several times too narrow, though the only one that we could set against measurement was too wide."]}, "run_times": {"this_property": ["Our DFT code, r²SCAN+U single point with density of states (18 atoms, 147 k-points, 1,014-point k-mesh for the density of states, spin-polarised): 36 s on 16 vCPUs (AMD EPYC)."]}}